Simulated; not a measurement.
{"reaction": "[Ce(C₂H₃O₂)(H₂O)₇]²⁺ + C₂H₃O₂⁻ ⇌ [Ce(C₂H₃O₂)₂(H₂O)₆]⁺ + H₂O", "what": "Binding of C₂H₃O₂⁻, to give Ce(III) with 2 × acetate, at a net charge of +1", "ligand": {"name": "acetate", "as_a_neutral_molecule": "C₂H₄O₂", "SMILES_without_its_movable_protons,_and_with_its_donors_numbered": "[O-:1]C(C)=[O:2]"}, "about": "An equilibrium in water at 25 °C and infinite dilution, of the sort that decides what wet etches, cleans and polishes dissolve and keep in solution. A complex here has one central atom, and is given in its lowest form found, with whatever number of bound waters that has. Ions and ligands are crossed to fill series, so many of these species would really precipitate, polymerise or react further, or form too slowly to be seen, and none of that is considered.", "series": ["Binding of C₂H₃O₂⁻, to give M(III) with 2 × acetate, at a net charge of +1", "Binding of L, with a charge of −1, to give Ce(III) with 2 × L, at a net charge of +1", "Binding of C₂H₃O₂⁻, to give Ce(III) with n × acetate, at a net charge of +3 − n"], "method": {"solvent": "There are two models of the water, both inside a continuum. The fuller one gives each solute 12 explicit outer waters, beyond any that are bound to its centre. The other has no outer waters. The continuum has no hydrogen bonds, and hydrates small or highly charged ions too weakly, so without outer waters a reaction that neutralises charge is often too favourable by many powers of ten.", "structures": "The learned potential OrbMol-v2, with a cheap continuum and corrections from DFT, searched the number of bound waters, the donors, the protons' places, the shape and the conformation. The lowest forms were then relaxed in B3LYP-D4 by PySCF, in C-PCM water with SMD's radii, with def2-SVP on H to F, def2-TZVP on heavier atoms (less the main groups' f functions), and diffuse functions on N, chalcogens and halogens. They were ranked by their free energy in ωB97M-V, the main method, less 8 kJ/mol for each bound water, which is our estimate of its gain from outer waters. The lowest was given outer waters, as were any close second and any likely form with one or two more bound waters, which may last only among outer ones. The lowest of those was then taken, by that method and the potential's vibrations, or by DFT's own where those were in doubt. It's used in every method. The model with no outer waters uses the form from which that cluster was begun, which needn't be its own lowest. Except under its clusters, a species is described below as it is with no outer waters.", "outer_waters": "The learned potential searched about 250 arrangements of the outer waters on that form, and B3LYP-D4 relaxed the whole of the likeliest cluster in which the solute keeps its protons and ligands. Its vibrations are from one-sided differences of DFT's forces, less the potential's estimate of their anharmonic error. A solute X has the chemical potential of X(H₂O)₁₂, less that of (H₂O)₁₂ at a twelfth of the liquid's concentration. One minimum so stands for the liquid's many arrangements. Bound waters may come off as it relaxes, which leaves more than 12 outer ones, and those further ones are subtracted at water's own chemical potential. The solute's conformation isn't searched again among the waters, so it may keep an inner hydrogen bond that they would really open. A free ligand, or an ion with only water's ligands, usually has the mean of two or three independent searches. Any CCSD(T) value with outer waters is ωB97M-V's, plus what CCSD(T) changes in the reaction without them, in which each proton is for this counted as H₃O⁺ less H₂O. There is none if a species has another form among the waters.", "free_energies": "All methods share the terms for nuclear motion: a rigid rotor with B3LYP-D4's unscaled harmonic vibrations, from differences of its forces, with Grimme's free-rotor entropy for modes under about 100 cm⁻¹. Small imaginary wavenumbers, which waters' nearly free turns often give, count as real. The terms include the spin's multiplicity and the symmetry number, which for a complex and its clusters is that of its donors on the nearest ideal polyhedron, halved if it's chiral and its ligand isn't. A linear complex has the whole molecule's, if that is larger. Other forms, conformers and orbital degeneracy aren't counted. Solutes are at 1 mol/L, and water is the pure liquid.", "stand_ins": "So it searched again, with a closed-shell element standing in for the centre, for the forms and outer waters of [Ce(C₂H₃O₂)(H₂O)₇]²⁺, and for the forms and outer waters of [Ce(C₂H₃O₂)₂(H₂O)₆]⁺. DFT relaxed both results with the real element, and the second was taken if it was clearly lower or a new form.", "energies": "Final energies are single points by PySCF, in the def2-TZVPD basis with density fitting, in SMD's continuum of water at 25 °C, with SMD18's radii for Br and I and at least 2 Å for each metal. Elements past Kr have def2's scalar-relativistic core potentials, and there is no other relativity, no spin–orbit coupling and no counterpoise correction. The second continuum is C-PCM, with 1.2 times the van der Waals radii (1.32 Å for H, and at least 2.4 Å for metals) and no surface tensions. The values in a vacuum are on the same structures. There most ions with two or more negative charges don't bind their last electrons, which only the basis holds in. Ce has def2-TZVP, with no diffuse functions. Open shells are unrestricted. Several fillings of the centre's open shell were tried where its levels lie close. ", "water": "With outer waters, a water molecule's chemical potential is the step from (H₂O)₁₂ to (H₂O)₁₃, by the means of about 16 searches of each. Without them, it's that of one molecule in the continuum, at 55.34 mol/L.", "properties": "Charges, spins and Wiberg's bond orders are of ωB97M-V's orbitals in SMD, in intrinsic atomic orbitals that are built on the free atoms' Hartree–Fock orbitals. The frontier levels are that calculation's too, where the lowest empty one is often a diffuse state, and the dipole is about the centre of mass.", "tests": "Of 464 species that were searched again with twice the starts, 13 came out over 14 kJ/mol lower with outer waters, which is 2.5 powers of ten in a constant, and 13 as much higher. The largest fall was 25 kJ/mol. Of 925 searches of outer waters on ions that had several, 1 ended over 25 kJ/mol above their middle one, or the lower of two. Such a stray is left out, but wouldn't be noticed in a complex with a ligand, which nearly always has only one. In 189 reactions with no outer waters, ωB97M-V/def2-QZVPPD was 2.9 kJ/mol from the main method on average (4.2% of their free energies' mean size). In 189 reactions with no outer waters, ωB97M-V by Psi4 was 0.9 kJ/mol from the main method on average (1.3% of their free energies' mean size).", "runs": "The runs below include those on rival forms, whose warnings needn't apply to the forms that are used."}, "results": [{"model": "with 12 outer waters", "equation": "[Ce(C₂H₃O₂)(H₂O)₇]²⁺ + C₂H₃O₂⁻ ⇌ [Ce(C₂H₃O₂)₂(H₂O)₆]⁺ + H₂O", "known_error": "Against 553 binding constants that were measured, or follow from measured constants, ωB97M-V's values with 12 outer waters were 2.5 powers of ten off on average (50% of their mean size), with a mean error of +1.8. The other methods' average misses were: PBE0-D3(BJ) 3.3, r²SCAN-D4 2.9, CCSD(T) 2.5 (on 131). Between like-charged cases that differ only in the ion or the ligand, the 2741 changes were off by 67% of their measured mean size, and 92% of the 1754 of a power of ten or more had the right sign. Within one oxidation state, the 2708 changes were off by 67% of their measured mean size, and 92% of the 1736 of a power of ten or more had the right sign. The check of ωB97M-V, whose marks were 2 powers of ten, 50% and 85%, was missed. For the 270 with a ligand that we class, like this one, as binding by one donor, the mean error was +0.3, with a standard deviation of 1.9. For the 137 with this case's charges, the mean error was +1.3, with a standard deviation of 2.0. For the 12 with this ion, the mean error was +1.8, with a standard deviation of 2.0. For the 17 with this ligand, the mean error was +0.6, with a standard deviation of 1.3.", "scatter": "Independent searches of one solute's outer waters scatter by about 6 kJ/mol, which here is a standard deviation of about 1.5 in the value.", "log₁₀ K of binding": {"ωB97M-V": 3.2, "PBE0-D3(BJ)": 4.5, "r²SCAN-D4": 2.8}, "agreement": "The 3 methods agree in sign, and span 1.7, or 53% of ωB97M-V's value. They share the structures and the model of the water, whose errors aren't in that spread."}, {"model": "with no outer waters", "equation": "[Ce(C₂H₃O₂)(H₂O)₇]²⁺ + C₂H₃O₂⁻ ⇌ [Ce(C₂H₃O₂)₂(H₂O)₆]⁺ + H₂O", "known_error": "Against 553 binding constants that were measured, or follow from measured constants, ωB97M-V's values with no outer waters were 9.3 powers of ten off on average (185% of their mean size), with a mean error of +9.3. The other methods' average misses were: PBE0-D3(BJ) 10.0, r²SCAN-D4 10.1, LC-ωPBE-D3(BJ) 10.4, CCSD(T) 9.1 (on 188). Between like-charged cases that differ only in the ion or the ligand, the 2741 changes were off by 121% of their measured mean size, and 93% of the 1754 of a power of ten or more had the right sign. Within one oxidation state, the 2708 changes were off by 120% of their measured mean size, and 93% of the 1736 of a power of ten or more had the right sign. The check of ωB97M-V, whose marks were 2 powers of ten, 50% and 85%, was missed. For the 270 with a ligand that we class, like this one, as binding by one donor, the mean error was +6.9, with a standard deviation of 5.1. For the 137 with this case's charges, the mean error was +7.7, with a standard deviation of 4.2. For the 12 with this ion, the mean error was +8.8, with a standard deviation of 4.4. For the 17 with this ligand, the mean error was +5.8, with a standard deviation of 2.4.", "log₁₀ K of binding": {"ωB97M-V": 6.3, "PBE0-D3(BJ)": 6.4, "r²SCAN-D4": 7.1, "LC-ωPBE-D3(BJ)": 5.8}, "agreement": "The 4 methods agree in sign, and span 1.3, or 21% of ωB97M-V's value. They share the structures and the model of the water, whose errors aren't in that spread.", "in_another_continuum": {"ωB97M-V in C-PCM": 12.4}}], "free_energy's_parts_kJ_per_mol": {"ωB97M-V energy in a vacuum": -918.3, "ωB97M-V SMD solvation": 853.2, "B3LYP-D4 nuclear motion, with spin and symmetry": 29.4, "total with no outer waters": -35.7, "ωB97M-V change to the model with outer waters": 17.3, "total with 12 outer waters": -18.4}, "species": [{"species": "[Ce(C₂H₃O₂)(H₂O)₇]²⁺", "spin": "doublet", "spins_tried": ["doublet"], "ωB97M-V_⟨S²⟩": 0.75, "coordination_number": 9, "shape": "tricapped trigonal prismatic", "bonds_to_the_centre": [{"donor": "carboxyl O of C₂H₃O₂", "B3LYP-D4_lengths_Å": [2.533, 2.566], "ωB97M-V_bond_orders": [0.35, 0.32]}, {"donor": "H₂O", "B3LYP-D4_lengths_Å": [2.593, 2.604, 2.608, 2.611, 2.612, 2.616, 2.65], "ωB97M-V_bond_orders": [0.29, 0.29, 0.29, 0.28, 0.29, 0.28, 0.27]}], "ωB97M-V_charges_e": {"Ce": 1.47, "C₂H₃O₂": -0.59, "H₂O, on average": 0.16}, "ωB97M-V_spin_on_the_centre": 1.01, "most_positive_proton": {"on": "O", "ωB97M-V_charge_e": 0.428, "B3LYP-D4_bond_length_Å": 0.971}, "ωB97M-V_levels_eV": {"highest filled": -9.016, "lowest empty": 0.239}, "ωB97M-V_dipole_D": 15.47, "ωB97M-V_SMD_solvation_energy_kJ_per_mol": -938.1, "B3LYP-D4_zero_point_energy_kJ_per_mol": 566.8, "symmetry_number": 0.5, "searched": {"relaxations by the learned potential": 960, "constitutions ranked by DFT": 105, "forms that DFT began to relax": 27}, "other_forms": [{"form": "[Ce(C₂H₃O₂)(H₂O)₈]²⁺", "spin": "doublet", "shape": "capped square antiprismatic", "donors": {"carboxyl O of C₂H₃O₂": 1, "H₂O": 8}, "free_energy_above_it_with_no_outer_waters_kJ_per_mol": {"ωB97M-V": 4.5, "PBE0-D3(BJ)": 3.6, "r²SCAN-D4": -1.5, "LC-ωPBE-D3(BJ)": 8.7}}, {"form": "[Ce(C₂H₃O₂)(H₂O)₇]²⁺", "spin": "doublet", "shape": "dodecahedral", "donors": {"carboxyl O of C₂H₃O₂": 1, "H₂O": 7}, "free_energy_above_it_with_no_outer_waters_kJ_per_mol": {"ωB97M-V": 3.1, "PBE0-D3(BJ)": -3.6, "r²SCAN-D4": 1.2, "LC-ωPBE-D3(BJ)": 0.1}}], "forms_compared_with_outer_waters": {"about": "Each is from its own search, and as DFT left it. Their free energies are by ωB97M-V and the learned potential's vibrations, and are unsure by about 10 kJ/mol. ", "forms": [{"form": "[Ce(C₂H₃O₂)(H₂O)₇]²⁺", "spin": "doublet", "shape": "capped square antiprismatic", "donors": {"carboxyl O of C₂H₃O₂": 2, "H₂O": 7}, "free_energy_kJ_per_mol": 0}, {"form": "[Ce(C₂H₃O₂)(H₂O)₈]²⁺", "spin": "doublet", "shape": "capped square antiprismatic", "donors": {"carboxyl O of C₂H₃O₂": 1, "H₂O": 8}, "free_energy_kJ_per_mol": 7}]}, "its_clusters_with_outer_waters": [{"hydrogen_bonds_given_to_the_outer_waters": 12, "hydrogen_bonds_taken_from_them": 5, "ωB97M-V_charge_on_them_e": 0.44, "B3LYP-D4_bonds_to_the_centre_Å": {"carboxyl O of C₂H₃O₂": [2.586, 2.598], "H₂O": [2.575, 2.593, 2.605, 2.612, 2.616, 2.682, 2.696]}, "ωB97M-V_chemical_potential_less_that_with_no_outer_waters_kJ_per_mol": -6.8}]}, {"species": "C₂H₃O₂⁻", "spin": "singlet", "ωB97M-V_most_negative_donor's_charge_e": -0.8, "ωB97M-V_levels_eV": {"highest filled": -9.431, "lowest empty": 1.207}, "ωB97M-V_dipole_D": 5.56, "ωB97M-V_SMD_solvation_energy_kJ_per_mol": -301.2, "B3LYP-D4_zero_point_energy_kJ_per_mol": 126.5, "symmetry_number": 1, "searched": {"relaxations by the learned potential": 132, "constitutions ranked by DFT": 1, "forms that DFT began to relax": 1}, "its_clusters_with_outer_waters": [{"hydrogen_bonds_given_to_the_outer_waters": 0, "hydrogen_bonds_taken_from_them": 5, "ωB97M-V_charge_on_them_e": -0.38, "ωB97M-V_chemical_potential_less_that_with_no_outer_waters_kJ_per_mol": -10.3}, {"hydrogen_bonds_given_to_the_outer_waters": 0, "hydrogen_bonds_taken_from_them": 6, "ωB97M-V_charge_on_them_e": -0.39, "ωB97M-V_chemical_potential_less_that_with_no_outer_waters_kJ_per_mol": -15.6}, {"hydrogen_bonds_given_to_the_outer_waters": 0, "hydrogen_bonds_taken_from_them": 5, "ωB97M-V_charge_on_them_e": -0.39, "ωB97M-V_chemical_potential_less_that_with_no_outer_waters_kJ_per_mol": -14.6}]}, {"species": "[Ce(C₂H₃O₂)₂(H₂O)₆]⁺", "spin": "doublet", "spins_tried": ["doublet"], "ωB97M-V_⟨S²⟩": 0.75, "coordination_number": 9, "shape": "capped square antiprismatic", "bonds_to_the_centre": [{"donor": "carboxyl O of C₂H₃O₂", "B3LYP-D4_lengths_Å": [2.524, 2.544, 2.586], "ωB97M-V_bond_orders": [0.37, 0.33, 0.3]}, {"donor": "H₂O", "B3LYP-D4_lengths_Å": [2.601, 2.604, 2.607, 2.624, 2.634, 2.64], "ωB97M-V_bond_orders": [0.29, 0.29, 0.28, 0.28, 0.28, 0.26]}], "ωB97M-V_charges_e": {"Ce": 1.43, "C₂H₃O₂, on average": -0.62, "H₂O, on average": 0.13}, "ωB97M-V_spin_on_the_centre": 1.01, "most_positive_proton": {"on": "O", "ωB97M-V_charge_e": 0.427, "B3LYP-D4_bond_length_Å": 0.97}, "ωB97M-V_levels_eV": {"highest filled": -8.78, "lowest empty": 0.36}, "ωB97M-V_dipole_D": 10.64, "ωB97M-V_SMD_solvation_energy_kJ_per_mol": -355.2, "B3LYP-D4_zero_point_energy_kJ_per_mol": 640.7, "symmetry_number": 0.5, "searched": {"relaxations by the learned potential": 1240, "constitutions ranked by DFT": 174, "forms that DFT began to relax": 24}, "other_forms": [{"form": "[Ce(C₂H₃O₂)₂(H₂O)₅]⁺", "spin": "doublet", "shape": "tricapped trigonal prismatic", "donors": {"carboxyl O of C₂H₃O₂": 4, "H₂O": 5}, "free_energy_above_it_with_no_outer_waters_kJ_per_mol": {"ωB97M-V": -5.2, "PBE0-D3(BJ)": -3.8, "r²SCAN-D4": -1.3, "LC-ωPBE-D3(BJ)": -9.3}}, {"form": "[Ce(C₂H₃O₂)₂(H₂O)₆]⁺", "spin": "doublet", "shape": "bicapped square antiprismatic", "donors": {"carboxyl O of C₂H₃O₂": 4, "H₂O": 6}, "free_energy_above_it_with_no_outer_waters_kJ_per_mol": {"ωB97M-V": 6.6, "PBE0-D3(BJ)": 14.8, "r²SCAN-D4": 7.4, "LC-ωPBE-D3(BJ)": 11.1}}], "B3LYP-D4_harmonic_wavenumbers_cm⁻¹": "3i 31 39 44 51 58 61 66 71 76 80 87 93 104 109 112 116 120 128 129 144 149 163 170 182 201 208 212 223 232 238 241 265 267 289 292 326 328 359 374 381 388 454 469 480 490 511 612 615 658 678 819 875 950 960 1014 1019 1046 1047 1343 1346 1396 1399 1421 1421 1463 1481 1523 1524 1557 1562 1563 1566 1598 1605 3041 3041 3124 3126 3160 3163 3399 3449 3710 3756 3758 3759 3806 3810 3818 3836 3837 3838", "B3LYP-D4_atoms_Å": "Ce 0.000 0.000 0.000; O 1.425 1.308 1.621; C 1.196 1.737 2.798; C 2.242 2.619 3.441; O 0.128 1.476 3.427; H 3.252 2.248 3.215; H 2.154 3.628 3.005; H 2.095 2.692 4.526; O -2.102 -1.407 -0.269; C -2.679 -0.611 -1.078; C -4.078 -0.908 -1.553; O -2.090 0.447 -1.457; H -4.783 -0.468 -0.828; H -4.260 -1.991 -1.589; H -4.267 -0.451 -2.533; O -0.344 -1.057 2.388; O -1.691 1.437 1.363; O 0.382 -0.881 -2.442; O 0.258 2.332 -1.121; O 2.546 0.242 -0.655; O 1.004 -2.402 0.140; H -0.273 -0.251 2.952; H -1.242 -1.394 2.527; H -1.838 2.320 0.991; H -1.189 1.579 2.202; H -0.266 -0.497 -3.054; H 1.249 -0.682 -2.828; H 1.160 2.534 -1.419; H -0.302 2.454 -1.904; H 3.026 -0.600 -0.685; H 2.860 0.689 0.151; H 0.684 -2.873 0.925; H 0.786 -2.976 -0.611", "forms_compared_with_outer_waters": {"about": "Each is from its own search, and as DFT left it. Their free energies are by ωB97M-V and the learned potential's vibrations, and are unsure by about 10 kJ/mol. ", "forms": [{"form": "[Ce(C₂H₃O₂)₂(H₂O)₆]⁺", "spin": "doublet", "shape": "capped square antiprismatic", "donors": {"carboxyl O of C₂H₃O₂": 3, "H₂O": 6}, "free_energy_kJ_per_mol": 0}, {"form": "[Ce(C₂H₃O₂)₂(H₂O)₅]⁺", "spin": "doublet", "shape": "capped square antiprismatic", "donors": {"carboxyl O of C₂H₃O₂": 4, "H₂O": 5}, "free_energy_kJ_per_mol": 6}]}, "its_clusters_with_outer_waters": [{"hydrogen_bonds_given_to_the_outer_waters": 9, "hydrogen_bonds_taken_from_them": 10, "ωB97M-V_charge_on_them_e": -0.02, "B3LYP-D4_bonds_to_the_centre_Å": {"carboxyl O of C₂H₃O₂": [2.585, 2.597, 2.646], "H₂O": [2.587, 2.61, 2.618, 2.62, 2.626, 2.636]}, "ωB97M-V_chemical_potential_less_that_with_no_outer_waters_kJ_per_mol": -12.1}], "the_first_cluster's_B3LYP-D4_atoms_Å": "Ce 0.000 0.000 0.000; O 1.386 1.502 1.602; C 1.164 1.879 2.793; C 2.112 2.860 3.438; O 0.150 1.485 3.448; H 2.188 2.675 4.518; H 3.105 2.825 2.970; H 1.699 3.873 3.298; O -2.150 -1.433 -0.092; C -2.805 -0.679 -0.885; C -4.205 -1.060 -1.274; O -2.264 0.380 -1.316; H -4.619 -0.371 -2.020; H -4.834 -1.048 -0.370; H -4.209 -2.090 -1.663; O -0.190 -1.029 2.402; O -1.726 1.370 1.429; O 0.249 -0.662 -2.521; O 0.156 2.290 -1.193; O 2.526 0.178 -0.630; O 0.892 -2.473 -0.186; H -0.146 -0.219 2.961; H -1.088 -1.428 2.549; H -1.889 2.238 0.981; H -1.187 1.561 2.229; H 0.166 0.132 -3.103; H 1.128 -1.057 -2.693; H 1.003 2.745 -0.962; H 0.128 2.196 -2.176; H 2.824 -0.586 -1.172; H 3.108 0.210 0.143; H 1.260 -2.765 0.684; H 0.150 -3.093 -0.406; O -3.865 0.393 2.972; H -3.669 0.736 3.875; H -3.187 0.802 2.391; O 2.632 -2.053 -2.194; H 2.093 -2.470 -1.479; H 3.243 -2.725 -2.528; O -1.993 3.596 -0.116; H -1.193 3.260 -0.589; H -1.723 4.438 0.279; O -0.947 2.644 5.602; H -0.445 2.233 4.850; H -0.417 2.464 6.393; O 1.828 -2.846 2.356; H 1.597 -3.659 2.829; H 1.106 -2.205 2.567; O -2.707 -2.067 2.527; H -2.684 -2.007 1.548; H -3.194 -1.247 2.788; O -3.355 1.329 5.541; H -3.290 0.580 6.153; H -2.479 1.787 5.606; O -1.323 -3.927 -0.899; H -1.826 -3.187 -0.498; H -1.324 -3.676 -1.853; O -0.198 1.689 -3.825; H -1.185 1.778 -3.895; H 0.183 2.065 -4.632; O -2.884 1.693 -3.586; H -2.777 1.228 -2.716; H -3.270 2.555 -3.368; O -1.391 -2.725 -3.399; H -0.824 -1.962 -3.135; H -0.949 -3.111 -4.169; O 2.411 3.367 -0.114; H 3.226 3.067 -0.545; H 2.223 2.687 0.578"}], "run_times": ["a search by a learned potential (OrbMol-v2, with a cheap continuum), with single points by B3LYP-D4 in C-PCM water in PySCF, 3 runs (3 to 26 atoms): 18 to 925 s each on 8 vCPUs (AMD EPYC, Intel Xeon).", "relaxation of the likeliest forms by B3LYP-D4 in C-PCM water, in PySCF, 10 runs (26 to 36 atoms): 409 to 4,690 s each on 16 vCPUs (AMD EPYC, Intel Xeon).", "a search by a learned potential (OrbMol-v2, with a cheap continuum), with single points and forces by B3LYP-D4 in C-PCM water in PySCF, 2 runs (26 to 32 atoms): 1,741 to 3,769 s each on 8 vCPUs (AMD EPYC).", "a search by a learned potential (OrbMol-v2, with a cheap continuum and a closed-shell stand-in for the centre), with single points by B3LYP-D4 in C-PCM water in PySCF (35 atoms): 2,697 s on 8 vCPUs (AMD EPYC).", "a search by a learned potential (OrbMol-v2, with a cheap continuum and a closed-shell stand-in for the centre), with single points and forces by B3LYP-D4 in C-PCM water in PySCF, 2 runs (32 to 35 atoms): 3,202 to 4,011 s each on 8 vCPUs (AMD EPYC, Intel Xeon).", "relaxation of the likeliest forms by B3LYP-D4 in C-PCM water, in PySCF, 2 runs (3 to 7 atoms): 17 to 29 s each on 4 vCPUs (AMD EPYC).", "vibrations by B3LYP-D4 in C-PCM water, in PySCF, 2 runs (3 to 7 atoms): 5 to 31 s each on 4 vCPUs (AMD EPYC).", "def2-TZVPD single points in PySCF, in four functionals in SMD water, and in ωB97M-V also in C-PCM and a vacuum, 3 runs (3 to 23 atoms): 11 to 1,381 s each on 4 vCPUs (AMD EPYC, Intel Xeon).", "def2-TZVPD single points in PySCF, in four functionals in SMD water, and in ωB97M-V also in C-PCM and a vacuum, 17 runs (24 to 33 atoms): 816 to 2,471 s each on 8 vCPUs (AMD EPYC, Intel Xeon).", "vibrations by B3LYP-D4 in C-PCM water, in PySCF, 8 runs (29 to 33 atoms): 884 to 1,776 s each on 32 vCPUs (AMD EPYC, Intel Xeon).", "a search of outer waters by a learned potential (OrbMol-v2, with a cheap continuum), 7 runs (43 to 69 atoms): 577 to 1,991 s each on 32 vCPUs (AMD EPYC).", "relaxation with outer waters by B3LYP-D4 in C-PCM water, in PySCF, 8 runs (65 to 69 atoms): 1,646 to 2,985 s each on 32 vCPUs (AMD EPYC, Intel Xeon).", "a search of outer waters by a learned potential (OrbMol-v2, with a cheap continuum), with a closed-shell stand-in for the centre, 4 runs (65 to 69 atoms): 1,606 to 2,674 s each on 32 vCPUs (AMD EPYC, Intel Xeon).", "def2-TZVPD single points in PySCF, in three functionals in SMD water, 3 runs (65 to 68 atoms): 1,822 to 2,432 s each on 32 vCPUs (AMD EPYC, Intel Xeon).", "vibrations with outer waters by B3LYP-D4 in C-PCM water, in PySCF, 18 runs (43 to 69 atoms): 1,061 to 5,029 s each on 32 vCPUs (AMD EPYC, Intel Xeon).", "relaxation with outer waters by B3LYP-D4 in C-PCM water, in PySCF, 3 runs (43 atoms): 378 to 845 s each on 16 vCPUs (AMD EPYC).", "def2-TZVPD single points in PySCF, in three functionals in SMD water, 3 runs (43 atoms): 897 to 1,159 s each on 8 vCPUs (AMD EPYC).", "a search by a learned potential (OrbMol-v2, with a cheap continuum), with single points by B3LYP-D4 in C-PCM water in PySCF (39 atoms): 1,544 s on 16 vCPUs (AMD EPYC).", "a search by a learned potential (OrbMol-v2, with a cheap continuum), with single points and forces by B3LYP-D4 in C-PCM water in PySCF, 2 runs (36 atoms): 2,840 to 3,200 s each on 16 vCPUs (AMD EPYC).", "a search by a learned potential (OrbMol-v2, with a cheap continuum and a closed-shell stand-in for the centre), with single points by B3LYP-D4 in C-PCM water in PySCF (36 atoms): 2,073 s on 16 vCPUs (AMD EPYC).", "a search by a learned potential (OrbMol-v2, with a cheap continuum and a closed-shell stand-in for the centre), with single points and forces by B3LYP-D4 in C-PCM water in PySCF, 2 runs (36 to 39 atoms): 3,692 to 3,879 s each on 16 vCPUs (AMD EPYC).", "def2-TZVPD single points in PySCF, in four functionals in SMD water, and in ωB97M-V also in C-PCM and a vacuum (36 atoms): 1,316 s on 16 vCPUs (AMD EPYC).", "def2-TZVPD single points in PySCF, in three functionals in SMD water (69 atoms): 2,179 s on 60 vCPUs (Intel Xeon)."]}